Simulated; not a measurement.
{"formula": "MgFe2O4", "space_group": "Imma", "property": "the elastic constants, and the bulk, shear and Young's moduli", "method": {"name": "small strains, starting from the crystal as relaxed in optB88-vdW", "program": "VASP 6.6.1", "run_in": "optB88-vdW", "as_run": ["VASP strained the relaxed crystal, in optB88-vdW."], "in_general": "The cell is strained slightly along each independent direction, its atoms are relaxed, and the elastic constants are read from the stresses, in the ground state's own method and magnetic order. The moduli are Hill's means for a dense polycrystal at 0 K. They say how a perfect crystal gives at first, and nothing of when it yields or breaks. Our DFT code, VASP or ABINIT gives the forces and stresses, and our own scripts fit the constants to them. Outside our DFT code they also relax the atoms, and they correct VASP's stress for its cutoff.", "caveats": ["The ground state's runs didn't search the filling of the open d or f shell, so a state of lower energy, perhaps with a gap, may have been missed.", "The real crystal is a cubic spinel that is mostly inverse, with Mg and Fe mixed on the octahedral sites. This is an ordered model of the wholly inverse one, in Imma, whose a and b axes lie at 45° to the cube's."]}, "notes": ["VASP strained the relaxed crystal, in optB88-vdW."], "caution": "Some of these results are doubtful; see the notes after them.", "structure": {"cell": {"a": 5.889, "b": 5.977, "c": 8.304}, "sites": [["Mg", "4a", 0, 0, 0], ["Fe", "4c", 0.25, 0.25, 0.25], ["Fe", "4e", 0, 0.25, 0.6216], ["O", "8h", 0, 0.0111, 0.2509], ["O", "8i", 0.2412, 0.25, 0.0141]], "relaxed_in": "optB88-vdW", "starting_structure": "a guess, made by putting its elements into the structure of NiFe2O4 from the Materials Project"}, "values": {"bulk_modulus_in_GPa": null, "shear_modulus_in_GPa": null, "Young's_modulus_in_GPa": null}, "notes_on_the_results": {"notes": ["Stiffness: no reliable result. The energy jumps in a strained cell, as it does where the electrons end in another state, so the stresses give no reliable elastic constants.", "A linear fit to the stresses all the same gives, in GPa, C₁₁ = 254, C₁₂ = 52.4, C₁₃ = 110, C₂₂ = 191, C₂₃ = 101, C₃₃ = 231, C₄₄ = 88.8, C₅₅ = 92.0, C₆₆ = 54.8 (atoms relaxed under strains of about 2%, x along a and y in the plane of a and b). Hill's mean of those gives a bulk modulus of 131 GPa and a shear modulus of 71.9 GPa. These numbers may be far off, and don't count as results."]}, "run_times": {"this_calculation": ["The learned potential PET-OMat, finite-difference Hessian to precondition DFT's relaxation, 7 runs (14 atoms): 12 to 13 s each on 4 vCPUs (AMD EPYC), summing to 88 s.", "VASP, optB88-vdW relaxation in a fixed cell for the elastic constants, 7 runs (14 atoms, 10×10×10 k-mesh, spin-polarised): from 18 min (2 steps) to 1.9 h (6 steps) on 16 vCPUs, summing to 10 h.", "Together these used 161 vCPU-hours."]}}